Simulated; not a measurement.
{"formula": "Mg4Pd2Ag", "space_group": "R-3m", "property": "optical response and colour of a metal", "method": {"name": "r²SCAN", "program": "dft", "known_error": "In our tests on 21 metals, its reflectance near 633 nm missed the measured one by 4 percentage points in the median, but by 19 to 28 in copper, TiN and AuAl₂, and in an earlier test by 38 in VN."}, "notes": ["The spectrum is that of independent particles, without local fields or spin–orbit coupling. The free electrons' damping isn't calculated, but taken as 0.1 eV. The transitions between bands are smeared by 0.1 eV, and their lifetimes, which would smooth peaks and dips, are left out.", "A reflectance is a flat surface's at normal incidence, and the colour is that of its mirror reflection in daylight. They and ε are means over polarisations. The film is free-standing and has that mean ε, and the sunlight is AM1.5G. The sphere is far smaller than the wavelength, and a value for a range is a mean over photon energy. The dip is the lowest clear local minimum from 390 to 750 nm, and its place is only rough.", "The lowest plasmon is taken as the first energy at which ε₁ rises through zero with an ε₂ under 2, or under 5 if that zero is sharp. The strongest peak of energy loss can lie far higher."], "structure": {"cell": {"a": 4.547, "c": 21.364}, "sites": [["Mg", "6c", 0, 0, 0.1312], ["Mg", "6c", 0, 0, 0.3863], ["Pd", "6c", 0, 0, 0.2576], ["Ag", "3a", 0, 0, 0]], "relaxed_in": "r²SCAN", "starting_structure": "a calculated one from the Alexandria database"}, "values": {"unscreened_plasma_energy_of_free_electrons_eV": 6.3, "least_unscreened_plasma_energy_over_polarisations_eV": 5.97, "polarisation_of_plasmon_and_onset": "none, as they are those of the mean ε", "lowest_plasmon_eV": 7.19, "interband_onset_eV": null, "reflectance_percent": {"450 nm": 56, "550 nm": 80, "633 nm": 83, "650 nm": 83}, "permittivity_at_633_nm": {"ε1": -17, "ε2": 8.3}, "dip_in_reflectance": {"wavelength_nm": 430, "reflectance_percent": 53}, "interband_ε2": {"0.5 eV": 81, "0.75 eV": 66, "1 eV": 38, "1.25 eV": 24, "1.5 eV": 14, "2 eV": 7.3, "3 eV": 6.9, "5 eV": 3.2}, "plasmonic_quality_−ε1/ε2_at_633_nm": 2.0, "colour_CIELAB": {"L*": 91, "a*": -4, "b*": 17, "C*": 17}, "sunlight_absorbed_by_an_opaque_piece_percent": 21, "daylight_through_a_10_nm_film_percent": 42, "width_of_hyperbolic_range_eV": 0.0, "absorption_of_a_small_sphere_in_water_um2_per_um3": {"400 to 700 nm": 28, "700 to 1350 nm": 2.3}, "mean_interband_ε2_from_800_to_2500_nm": 43}, "ground_state": {"method": "r²SCAN", "program": "dft", "energy_above_hull_meV_per_atom": 38, "magnetic_order": "none"}, "notes_on_the_results": {"notes": ["The free electrons' plasma energy is 6.30 eV (6.5 across c and 6.0 along c). With the transitions between bands, the lowest plasmon lies at 7.19 eV, where the mean ε₁ rises through zero and ε₂, with the free electrons' part, is 1.9. By axis, the lowest plasmons are: 7.44 eV across c and 7.09 eV along c.", "Up to 8 eV, the mean ε₂ of the transitions between bands has a local peak of 6.9 at 3.0 eV. It is already over 1 at 0.3 eV, the lowest energy that is looked at, so no onset is given. A clear window, in which it stays under 1 just above the plasmon, is looked for only where the plasmon lies under 5 eV.", "At 633 nm, depending on the polarisation, it reflects 84% across c and 79% along c, a contrast of 5 points.", "Between 0.5 and 5 eV, a small sphere of it in water absorbs with its most prominent peak at 2.67 eV, where its cross-section for each volume is 51 μm² per μm³ and ε is −4.3 + 4.5i for the polarisation that absorbs most. By 5 eV that cross-section has risen further, to 134. The sphere's plasmon needs ε₁ near −3.5 and a small ε₂.", "From 7.10 eV to 7.44 eV, ε₁ is negative for one polarisation and positive for another, and that is the widest of several such stretches. But to count as hyperbolic it has to be larger in size than ε₂ in both, and no such range is 0.05 eV wide. Within that stretch it comes nearest at 7.16 eV, where ε is −0.05 + 1.9i across c and 0.05 + 1.8i along c."]}, "run_times": {"this_property": ["r²SCAN single point with independent-particle optics (7 atoms, 500 k-points, 97 bands, k·p interpolation between the k-points): 52 s on 4 vCPUs (AMD EPYC)."]}}